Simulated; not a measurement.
{"formula": "LaPS4", "space_group": "P2_1/m", "property": "electric field gradients and quadrupole couplings", "method": {"name": "r²SCAN+rVV10", "program": "dft", "known_error": "In our tests on 74 crystals, 83 quadrupole couplings of various elements lay typically 10% from the measured ones, and within 25% four times in five, though small ones can be far off."}, "notes": ["The gradients are for atoms at rest. Vzz is the tensor's principal value of largest size. A coupling is the size of eQVzz/h, for the isotope's tabulated quadrupole moment Q (Stone, IAEA, INDC(NDS)-0833, 2021). A site's number counts its element's sites in the structure's order.", "The remaining notes are on the crystal's structure and ground state.", "The gap in r²SCAN+rVV10 is typically 20 to 30% too narrow, by our tests."], "caution": "Some of these results are doubtful; see the notes after them.", "structure": {"cell": {"a": 6.738, "b": 6.466, "c": 6.928, "beta": 94.48}, "sites": [["La", "2e", 0.2197, 0.25, 0.4258], ["P", "2e", 0.7098, 0.25, 0.2837], ["S", "2e", 0.4617, 0.25, 0.1063], ["S", "2e", 0.6485, 0.25, 0.5735], ["S", "4f", 0.1118, -0.0003, 0.7601]], "relaxed_in": "r²SCAN+rVV10", "starting_structure": "a calculated one from the Open Quantum Materials Database"}, "values": {"sites": {"La": {"Vzz_1e21_V_per_m2": 7.13, "asymmetry": 0.93, "Vzz_axis": "along b", "isotope": "139La", "quadrupole_coupling_size_MHz": 35.5, "highest_NQR_line_MHz": 6.9}, "P": {"Vzz_1e21_V_per_m2": -2.08, "asymmetry": 0.59}, "S1": {"Vzz_1e21_V_per_m2": 17.8, "asymmetry": 0.13, "isotope": "33S", "quadrupole_coupling_size_MHz": 29.8, "highest_NQR_line_MHz": 15.0}, "S2": {"Vzz_1e21_V_per_m2": 16.0, "asymmetry": 0.13, "isotope": "33S", "quadrupole_coupling_size_MHz": 26.9, "highest_NQR_line_MHz": 13.5}, "S3": {"Vzz_1e21_V_per_m2": 16.4, "asymmetry": 0.07, "isotope": "33S", "quadrupole_coupling_size_MHz": 27.5, "highest_NQR_line_MHz": 13.8}}}, "ground_state": {"method": "r²SCAN+rVV10", "program": "dft", "energy_above_hull_meV_per_atom": 48, "magnetic_order": "none"}, "notes_on_the_results": {"notes": ["Where the asymmetry is near 1, Vzz's sign and axis say little.", "The remaining notes are on the crystal's structure and ground state.", "The crystal lies 48 meV per atom above another structure of this formula, one from the Materials Project in space group I4_1/acd."]}, "run_times": {"this_property": ["r²SCAN+rVV10 single point with electric field gradients (12 atoms, 128 k-points): 8 s on 16 vCPUs (AMD EPYC)."]}}